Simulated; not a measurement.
{"material": "amorphous SiO₂/largely crystalline HfO₂ with an oxide layer of 75% Rb and 25% Ga", "family": "dipole layers between amorphous silica and largely crystalline hafnia", "design": {"dopant": "Ga", "codopant": "Rb", "share": 75}, "added_cations_1e14_per_cm2": {"Ga": 1.81, "Rb": 5.44}, "method": "Learned potentials made this structure. NEP89 quenched the two films, and PET-MAD relaxed them, and then, with every mass set to 25 u, melted the middle of the stack at 5000 K, held it at 3200 K for 4.5 ps, cooled it to 1400 K in 9 ps and then to 100 K, and relaxed it. r²SCAN at 500 eV (PAW, Γ point, dipole correction) then relaxed it for up to 12 steps, towards 0.12 eV/Å. Atoms tagged 0 stayed where the potentials put them, and those tagged 2 moved as one body. The undoped stacks' and crystalline oxides' values were calculated beforehand in the DFT code, with the same PAW files. A threshold shift is the vacuum step of a blank, which is the same stack with a layer of HfO₂, less this stack's.", "check_against_measurements": "This method missed its check: for six elements, differences between mean shifts were 0.32 V off, where 0.25 was allowed and predicting no change gives 0.44. That supports a large change's direction, and not its size. The other quantities are unchecked. No measured shift was compared for Ga. No measured shift was compared for Rb.", "limits": "There is no silicon channel, gate metal or fixed charge, and the layer was put at the interface by hand. The potentials have no explicit long-range electrostatics. PET-MAD's energies favour large dipoles more than r²SCAN's do, so it probably exaggerates differences between layers. The slab's free faces can set its gap. The melt's height is fixed by an assumed volume for each oxide, which the added thickness mostly repeats.", "note": "This is one small glass. Its step scatters from glass to glass by 0.6 to 1.2 V, depending on the layer, so only the mean of many is a prediction. A state's shares are as the DFT code divides it among the atoms, and another division would give other shares.", "zero_of_the_shifts": "The blank only adds HfO₂ to HfO₂, which should shift nothing, yet its vacuum step lies 0.26 ± 0.05 V from that of the stack with no layer, for an unknown cause. So the zero of these shifts is unsure by about that much, and those from the blank were mostly more negative than the measured ones.", "threshold_shift_of_all_cells_V": {"mean": -1.394, "standard_error": 0.114, "cells": 125, "mean_from_the_stack_with_no_layer": -1.127}, "r2SCAN": {"vacuum_step_hafnia_less_silica_eV": 0.114, "slab_gap_eV": 3.381, "highest_filled_state_shares": {"O": 0.94, "Si": 0.0, "Hf": 0.04, "Rb": 0.01, "Ga": 0.01}, "lowest_empty_state_shares": {"O": 0.63, "Si": 0.23, "Hf": 0.01, "Rb": 0.11, "Ga": 0.01}, "threshold_shift_V": -1.112, "largest_force_left_eV_per_angstrom": 0.141, "dopants": {"Ga": {"effective_coordination_number": 3.98, "oxygen_bond_angstrom": 1.838, "share_of_its_oxygens_on_Si": 0.25, "share_of_its_oxygens_on_Hf": 0.75}, "Rb": {"effective_coordination_number": 5.29, "oxygen_bond_angstrom": 2.909, "share_of_its_oxygens_on_Si": 0.38, "share_of_its_oxygens_on_Hf": 0.67}}, "Si_O_Si_bridges": 46, "oxygens_on_one_Si": 4, "O_O_bonds": 0}, "structure_from_the_learned_potentials": {"cell_angstrom": [10.5, 10.5, 29.0], "elements": "O O Si Si Si Si O Si O O O Si O O O O O O O O Si Si Si Si O O O O O O O Si O O O O O O Si O Si O O O Si Si Si Si O O Si Si Si O O O Si O O O O O O Si Si Si O O O O O O Hf O O O Hf O Hf O O Hf Hf O Hf O O O O Hf O Hf Hf O O O O O O O O O O O O O O O O Hf O O Hf Hf O Hf O O O O Hf Hf Hf O Hf Hf Hf Hf O O O O O O Hf O O O O Hf Hf O O Hf Rb O O Rb Ga Ga O Rb O O Rb Rb Rb O", "tags": "01000011111001110101001001000010001001101101101111101111101100010011000011211122222122212221112211222121211111121222211212121221121122211211212111111111111111", "positions_angstrom": [[1.488, 1.186, 6.832], [3.959, 1.33, 10.054], [5.208, 3.607, 6.176], [2.001, 6.512, 8.397], [0.108, 1.765, 7.527], [2.524, 10.424, 6.606], [10.332, 3.822, 11.143], [8.713, 1.031, 12.007], [5.116, 3.212, 11.582], [2.211, 9.984, 12.753], [7.59, 2.221, 11.758], [10.142, 4.735, 7.827], [2.964, 9.984, 8.125], [9.435, 8.376, 10.07], [6.911, 8.625, 10.709], [8.476, 0.514, 13.471], [0.076, 7.246, 5.033], [10.074, 8.57, 12.84], [6.92, 10.474, 6.045], [4.734, 7.348, 11.446], [5.449, 0.636, 6.379], [6.545, 5.991, 6.318], [3.704, 6.201, 10.918], [3.738, 6.014, 6.041], [5.057, 3.62, 7.793], [6.668, 3.63, 9.572], [7.717, 6.801, 5.562], [5.443, 2.107, 5.7], [2.614, 6.814, 5.209], [1.752, 9.341, 5.675], [2.572, 6.741, 9.876], [5.653, 4.68, 8.856], [9.348, 0.839, 7.018], [1.266, 7.563, 7.401], [4.964, 9.781, 12.249], [9.539, 5.99, 7.006], [3.376, 6.123, 7.626], [5.729, 8.06, 19.716], [9.169, 4.876, 10.748], [9.103, 8.836, 6.148], [3.728, 10.483, 13.093], [0.35, 1.916, 9.17], [10.342, 3.314, 7.046], [10.328, 1.442, 11.759], [6.716, 3.41, 11.157], [9.23, 7.217, 5.962], [3.741, 2.315, 11.324], [5.326, 8.766, 11.03], [4.641, 5.242, 9.975], [9.128, 4.732, 9.133], [0.591, 2.444, 10.715], [4.172, 0.146, 9.004], [1.288, 8.664, 12.856], [7.726, 4.696, 11.534], [9.71, 6.244, 11.439], [1.276, 8.027, 11.352], [10.172, 7.773, 11.354], [7.96, 9.428, 8.242], [2.177, 2.781, 11.054], [8.42, 0.183, 10.626], [6.523, 4.466, 5.75], [3.907, 4.44, 5.613], [3.986, 0.092, 5.859], [8.134, 9.323, 9.852], [1.427, 7.761, 5.784], [8.323, 10.082, 6.816], [4.619, 9.295, 9.727], [1.802, 7.78, 14.074], [5.176, 6.732, 5.851], [1.083, 5.178, 8.437], [6.45, 5.825, 7.969], [5.37, 0.556, 7.998], [7.468, 1.759, 19.794], [7.944, 5.929, 18.223], [7.592, 4.16, 22.145], [2.198, 5.306, 15.285], [2.46, 1.567, 17.163], [7.809, 8.772, 18.505], [7.593, 7.941, 23.524], [0.597, 6.694, 21.942], [4.092, 4.166, 22.154], [5.843, 5.277, 22.428], [4.09, 7.944, 23.53], [0.617, 5.511, 18.019], [5.843, 0.033, 22.436], [0.592, 4.165, 22.154], [9.342, 1.395, 23.917], [9.395, 0.322, 20.242], [2.341, 1.4, 23.924], [4.092, 2.696, 23.548], [5.842, 1.397, 23.914], [0.632, 6.695, 19.863], [7.483, 6.967, 19.84], [8.683, 3.832, 16.519], [2.342, 9.092, 23.961], [2.342, 3.845, 23.967], [5.842, 9.415, 16.448], [1.077, 2.925, 16.742], [9.339, 3.84, 23.966], [0.595, 9.419, 22.144], [4.085, 1.447, 21.961], [3.916, 8.458, 18.017], [2.341, 6.65, 23.907], [4.134, 10.348, 14.608], [7.591, 1.442, 21.959], [9.334, 2.736, 19.318], [0.835, 0.628, 18.272], [5.82, 5.653, 20.328], [3.701, 3.038, 16.667], [2.356, 4.573, 17.088], [5.834, 0.345, 20.305], [4.08, 6.695, 21.944], [5.952, 9.665, 18.455], [0.594, 7.942, 23.529], [5.844, 9.088, 23.956], [2.342, 0.038, 22.442], [7.592, 9.415, 22.138], [2.304, 5.494, 20.373], [7.19, 0.842, 18.124], [4.09, 9.42, 22.144], [2.238, 9.474, 18.72], [0.592, 2.695, 23.549], [4.198, 1.828, 19.913], [9.343, 6.645, 23.896], [0.611, 1.734, 19.86], [9.342, 5.276, 22.428], [2.342, 5.282, 22.433], [4.056, 6.692, 19.742], [5.832, 2.878, 19.638], [5.845, 3.842, 23.967], [4.042, 0.609, 18.337], [2.278, 0.298, 20.352], [5.84, 6.648, 23.895], [0.594, 1.447, 21.961], [7.592, 2.693, 23.544], [9.359, 7.828, 20.36], [2.375, 7.957, 20.015], [9.341, 9.086, 23.954], [2.394, 2.637, 19.16], [9.326, 4.503, 18.184], [9.344, 0.032, 22.437], [4.384, 7.227, 14.897], [7.59, 6.689, 21.94], [4.027, 8.853, 15.99], [5.97, 4.962, 16.712], [3.116, 5.617, 12.31], [0.44, 8.484, 18.439], [7.156, 8.649, 13.92], [3.033, 6.344, 14.028], [9.42, 9.257, 19.243], [2.379, 10.042, 16.58], [9.328, 1.133, 16.296], [3.701, 5.673, 18.059], [9.526, 5.341, 20.286], [0.109, 3.696, 14.144], [6.046, 1.684, 15.372], [10.352, 7.355, 16.01], [3.697, 1.552, 12.741]]}, "structure_after_r2SCAN": {"cell_angstrom": [10.5, 10.5, 29.0], "elements": "O O Si Si Si Si O Si O O O Si O O O O O O O O Si Si Si Si O O O O O O O Si O O O O O O Si O Si O O O Si Si Si Si O O Si Si Si O O O Si O O O O O O Si Si Si O O O O O O Hf O O O Hf O Hf O O Hf Hf O Hf O O O O Hf O Hf Hf O O O O O O O O O O O O O O O O Hf O O Hf Hf O Hf O O O O Hf Hf Hf O Hf Hf Hf Hf O O O O O O Hf O O O O Hf Hf O O Hf Rb O O Rb Ga Ga O Rb O O Rb Rb Rb O", "tags": "01000011111001110101001001000010001001101101101111101111101100010011000011211122222122212221112211222121211111121222211212121221121122211211212111111111111111", "positions_angstrom": [[1.488, 1.186, 6.832], [3.945, 1.368, 10.009], [5.208, 3.607, 6.176], [2.001, 6.512, 8.397], [0.108, 1.765, 7.527], [2.524, 10.424, 6.606], [10.321, 3.818, 11.146], [8.6, 0.98, 11.899], [5.083, 3.151, 11.621], [2.34, 9.68, 13.21], [7.578, 2.282, 11.91], [10.142, 4.735, 7.827], [2.964, 9.984, 8.125], [9.463, 8.659, 10.29], [6.897, 8.621, 10.687], [8.419, 0.139, 13.198], [0.076, 7.246, 5.033], [10.237, 8.331, 13.04], [6.92, 10.474, 6.045], [4.729, 7.284, 11.388], [5.449, 0.636, 6.379], [6.545, 5.991, 6.318], [3.694, 6.152, 10.854], [3.738, 6.014, 6.041], [5.057, 3.62, 7.793], [6.636, 3.616, 9.612], [7.717, 6.801, 5.562], [5.443, 2.107, 5.7], [2.614, 6.814, 5.209], [1.752, 9.341, 5.675], [2.562, 6.776, 9.861], [5.653, 4.68, 8.856], [9.348, 0.839, 7.018], [1.266, 7.563, 7.401], [5.01, 9.612, 12.407], [9.539, 5.99, 7.006], [3.376, 6.123, 7.626], [6.422, 6.88, 19.274], [9.174, 4.891, 10.736], [9.103, 8.836, 6.148], [3.841, 10.351, 13.304], [0.357, 1.92, 9.153], [10.342, 3.314, 7.046], [10.221, 1.376, 11.661], [6.689, 3.41, 11.206], [9.23, 7.217, 5.962], [3.713, 2.228, 11.367], [5.318, 8.731, 11.079], [4.608, 5.211, 9.911], [9.123, 4.704, 9.119], [0.547, 2.418, 10.712], [4.172, 0.146, 9.004], [1.444, 8.343, 13.01], [7.716, 4.726, 11.514], [9.716, 6.322, 11.289], [1.348, 8.111, 11.382], [10.244, 7.84, 11.424], [7.96, 9.428, 8.242], [2.122, 2.662, 11.143], [8.156, 0.401, 10.413], [6.523, 4.466, 5.75], [3.907, 4.44, 5.613], [3.986, 0.092, 5.859], [8.084, 9.406, 9.859], [1.427, 7.761, 5.784], [8.323, 10.082, 6.816], [4.587, 9.35, 9.825], [1.891, 7.171, 13.97], [5.176, 6.732, 5.851], [1.083, 5.178, 8.437], [6.45, 5.825, 7.969], [5.37, 0.556, 7.998], [8.236, 0.628, 19.521], [8.657, 4.798, 17.889], [8.316, 2.979, 21.823], [2.695, 4.566, 15.024], [3.204, 0.628, 16.781], [8.526, 7.6, 18.116], [8.316, 6.76, 23.202], [1.321, 5.513, 21.621], [4.816, 2.985, 21.833], [6.566, 4.096, 22.107], [4.814, 6.763, 23.208], [1.258, 4.509, 17.717], [6.566, -1.148, 22.115], [1.316, 2.984, 21.833], [10.066, 0.214, 23.595], [10.097, -0.813, 19.946], [3.065, 0.219, 23.602], [4.816, 1.515, 23.226], [6.566, 0.216, 23.593], [1.341, 5.613, 19.552], [8.18, 5.801, 19.518], [9.336, 2.731, 16.227], [3.066, 7.911, 23.639], [3.066, 2.664, 23.646], [6.556, 8.655, 16.042], [1.743, 1.991, 16.546], [10.062, 2.659, 23.644], [1.319, 8.238, 21.823], [4.808, 0.266, 21.64], [4.667, 7.61, 17.592], [3.064, 5.469, 23.586], [4.362, 10.31, 14.813], [8.314, 0.261, 21.637], [10.055, 1.619, 19.035], [1.556, -0.377, 17.974], [6.545, 4.493, 20.006], [4.336, 2.221, 16.351], [3.003, 3.689, 16.755], [6.524, -0.838, 19.944], [4.804, 5.514, 21.622], [6.694, 8.573, 18.102], [1.318, 6.761, 23.207], [6.568, 7.907, 23.634], [3.066, -1.143, 22.12], [8.316, 8.234, 21.816], [3.016, 4.362, 20.039], [8.017, -0.306, 17.858], [4.814, 8.238, 21.823], [2.894, 8.425, 18.372], [1.316, 1.514, 23.227], [4.925, 0.704, 19.594], [10.067, 5.464, 23.574], [1.379, 0.677, 19.568], [10.066, 4.095, 22.106], [3.066, 4.101, 22.111], [4.767, 5.526, 19.47], [6.587, 1.72, 19.365], [6.569, 2.661, 23.645], [4.78, -0.314, 17.872], [3.04, -0.826, 20.017], [6.564, 5.467, 23.573], [1.318, 0.266, 21.64], [8.316, 1.512, 23.223], [10.036, 6.696, 20.052], [3.12, 6.834, 19.6], [10.065, 7.904, 23.632], [3.136, 1.566, 18.932], [10.048, 3.367, 17.892], [10.067, -1.149, 22.116], [4.716, 6.766, 14.474], [8.314, 5.508, 21.619], [4.651, 8.281, 15.718], [6.619, 4.309, 16.236], [3.135, 5.379, 12.123], [1.112, 7.421, 18.163], [7.48, 8.018, 13.565], [3.235, 5.872, 13.898], [10.078, 8.145, 18.953], [2.871, 9.008, 16.317], [10.076, 0.008, 15.975], [4.397, 4.739, 17.687], [10.236, 4.2, 19.959], [0.605, 2.87, 14.083], [6.862, 1.012, 15.547], [10.483, 6.367, 15.923], [3.654, 1.344, 12.72]]}, "run_times": ["melt and quench of 2 cells with the learned potential PET-MAD, 64 runs (158 atoms): 2,617 to 5,335 s each on 4 vCPUs (AMD EPYC, Intel Xeon).", "r²SCAN relaxation, 125 runs (158 atoms): 124 to 1,173 s each on 16 vCPUs (AMD EPYC, Intel Xeon).", "HSE06 single point, 4 runs (158 atoms): 615 to 832 s each on 16 vCPUs (Intel Xeon)."]}